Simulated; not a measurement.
{"formula": "Rb7O2I3", "space_group": "Cmmm", "property": "relaxed structure and formation energy", "method": {"name": "r²SCAN+rVV10", "program": "dft"}, "notes": ["A learned potential took the relaxation's first steps, and DFT finished it. No distortion of lower symmetry was looked for, except any that an order of spins or orbitals brings, so the crystal may be unstable against one.", "The values with spin–orbit coupling rest on a further run, with no atom moved. All the others leave it out.", "The hull is built from a list of measured and predicted phases of these elements, in the same method. Most of those were relaxed by a learned potential and then loosely by DFT, which in a few left the potential's cell as it was.", "A label such as Rb1 counts that element's sites, in the structure's order.", "The formation energy is relative to bcc Rb, O₂ molecules and solid I₂.", "Our list of phases has no other structure of this formula, so none was compared.", "The gap in r²SCAN+rVV10 is typically 20 to 30% too narrow, by our tests."], "structure": {"cell": {"a": 5.58, "b": 27.8, "c": 5.444}, "sites": [["Rb", "2a", 0, 0, 0], ["Rb", "4i", 0, 0.1949, 0], ["Rb", "4i", 0, 0.4024, 0], ["Rb", "4j", 0, 0.0981, 0.5], ["O", "4i", 0, 0.1005, 0], ["I", "2c", 0.5, 0, 0.5], ["I", "4j", 0, 0.3103, 0.5]], "relaxed_in": "r²SCAN+rVV10", "before_relaxation": {"source": "a calculated one from the Alexandria database", "space_group": "Cmmm", "cell": {"a": 5.725, "b": 29.352, "c": 5.579}, "sites": [["Rb", "2a", 0, 0, 0], ["Rb", "4i", 0, 0.1886, 0], ["Rb", "4i", 0, 0.4041, 0], ["Rb", "4j", 0, 0.0965, 0.5], ["O", "4i", 0, 0.0978, 0], ["I", "2c", 0.5, 0, 0.5], ["I", "4j", 0, 0.3141, 0.5]]}}, "values": {"formation_energy_eV_per_atom": -1.446, "energy_above_hull_meV_per_atom": 9, "cohesive_energy_eV_per_atom": 2.77, "band_gap_eV": 1.14, "gap_is_direct": true, "least_direct_gap_eV": 1.14, "density_g_per_cm3": 3.98, "volume_Å3_per_atom": 35.19, "magnetic_order": "none", "formation_energy_with_spin_orbit_eV_per_atom": -1.439, "band_gap_with_spin_orbit_eV": 1.14, "least_direct_gap_with_spin_orbit_eV": 1.14, "dimensions_of_bonding": 3, "is_polar": false, "nearest_neighbours_Å": {"Rb–O": 2.62, "Rb–I": 3.74}, "neighbours": {"Rb1 and Rb4": "2 O at 2.72 to 2.79 Å (177 to 180° apart), 8 Rb at 3.83 to 3.90 Å and 4 I at 3.78 to 3.90 Å [RbO₂I₄ octahedron, angles 87 to 95°]", "Rb2": "1 O at 2.62 Å, 6 Rb (2 at 3.83, 2 at 3.88 and 2 at 4.14 Å) and 6 I (4 at 3.90 and 2 at 4.21 Å)", "Rb3": "2 O at 2.79 Å (177° apart) and 4 I (2 at 3.74 and 2 at 3.84 Å) [RbO₂I₄ octahedron]", "O": "6 Rb (1 at 2.62, 2 at 2.72 and 3 at 2.79 Å)", "I1": "12 Rb (4 at 3.84 and 8 at 3.90 Å)", "I2": "10 Rb at 3.74 to 4.21 Å"}, "lowest_mixture_of_other_formulas": [{"formula": "Rb4OI2", "space_group": "I4/mmm", "share_of_atoms": 0.583, "formation_energy_eV_per_atom": -1.497, "structure_is_from": "the Materials Project"}, {"formula": "Rb3OI", "space_group": "P6_3/mmc", "share_of_atoms": 0.417, "formation_energy_eV_per_atom": -1.397}], "energy_above_that_mixture_meV_per_atom": 9}, "notes_on_the_results": {"notes": ["The crystal's strongest bonds, judged by their lengths, formed layers before its relaxation, and now form a three-dimensional network. A bond that joins them, Rb–I, has shortened from 4.62 to 4.21 Å.", "No moments survive from a start with parallel spins.", "The band gap is direct, at Γ. The valence bands are as high at the zone-boundary point k = (0, 1, 0), to within 0.01 eV. Here k is in the reciprocal axes of the conventional cell."], "on_the_method": {"known_error": "On compounds with a large volume per atom in our tests, it missed measured formation enthalpies by 0.06 eV per atom and volumes by 1.7% on average. Its competing phases and elements may have used any of our builds. Put on one zero, their energies agreed within 0.13 meV per atom in nine of ten, but about one magnetic run in fifty ended in another state."}}, "run_times": {"relaxation_and_ground_state": ["The learned potential PET-MAD, first guess at the structure, which DFT may not use (12 atoms): 10 s on 4 vCPUs (AMD EPYC).", "r²SCAN+rVV10 single point, 2 runs (12 atoms): 15 s (24 k-points) and 29 s (20 k-points, spin-polarised) on 4 vCPUs (Intel Xeon).", "r²SCAN+rVV10 relaxation (12 atoms, 20 k-points, 6 steps): 21 s on 4 vCPUs (Intel Xeon).", "r²SCAN+rVV10 relaxation (12 atoms, 100 k-points, 2 steps): 15 s on 16 vCPUs (Intel Xeon).", "r²SCAN+rVV10 single point with band energies (12 atoms, 32 k-points, bands at 45 k-points): 9 s on 16 vCPUs (AMD EPYC).", "r²SCAN+rVV10 single point with band energies (12 atoms, 32 k-points, bands at 8 k-points): 11 s on 4 vCPUs (Intel Xeon).", "r²SCAN+rVV10+SOC single point with band energies (12 atoms, 24 k-points, bands at 9 k-points): 8 s on 16 vCPUs (AMD EPYC).", "Together these used 14 vCPU-minutes."]}}